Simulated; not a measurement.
{"formula": "C7H6Cl2O3S", "space_group": "P-1", "property": "band gap", "method": {"name": "HSE06, without phonons or spin–orbit coupling, but for the values that name the coupling", "program": "dft", "known_error": ""}, "notes": ["HSE06's band edges were sought on its k-mesh, at points where the ground state's bands lie at or near their edges, and where its own levels pointed to a narrower gap. So a place that symmetry doesn't fix is usually taken from those bands, and is only rough.", "Coordinates of k are in the reciprocal axes of the conventional cell."], "structure": {"cell": {"a": 6.084, "b": 8.031, "c": 10.243, "alpha": 74.56, "beta": 77.97, "gamma": 71.21}, "sites": [["C", "2i", 0.0438, 0.4912, 0.2312], ["C", "2i", 0.107, 0.622, 0.1015], ["C", "2i", 0.1101, 0.1696, 0.3598], ["C", "2i", 0.1256, 0.5915, 0.3159], ["C", "2i", 0.1531, 0.7408, 0.1835], ["C", "2i", 0.2026, 0.2989, 0.2414], ["C", "2i", 0.4442, 0.303, 0.2586], ["H", "2i", 0.0013, 0.3548, 0.6028], ["H", "2i", 0.1426, 0.5008, 0.7472], ["H", "2i", 0.192, 0.9286, 0.4669], ["H", "2i", 0.2126, 0.2511, 0.1489], ["H", "2i", 0.4455, 0.8294, 0.6998], ["H", "2i", 0.4648, 0.64, 0.838], ["O", "2i", 0.0921, 0.7907, 0.5816], ["O", "2i", 0.1362, 0.6264, 0.9819], ["O", "2i", 0.2639, 0.0136, 0.3908], ["S", "2i", 0.3874, 0.4429, 0.3823], ["Cl", "2i", 0.0875, 0.0608, 0.8149], ["Cl", "2i", 0.4218, 0.7937, 0.1289]], "relaxed_in": "r²SCAN+rVV10", "starting_structure": "a measured one from the Crystallography Open Database"}, "values": {"band_gap_eV": 3.6, "gap_type": "indirect", "valence_top_at": "zone-boundary point k = (0, 0.5, 0.5)", "conduction_bottom_at": "near k = (0.42, 0.23, 0.57)", "least_direct_gap_eV": 3.68, "least_direct_gap_at": "near k = (0.21, 0.14, 0.57)", "band_gap_with_spin_orbit_eV": 3.6}, "ground_state": {"method": "r²SCAN+rVV10", "program": "dft", "energy_above_hull_meV_per_atom": 278, "band_gap_eV": 2.53, "magnetic_order": "none"}, "notes_on_the_results": {"notes": ["Spin–orbit coupling doesn't change the gap in r²SCAN on this structure, and so is taken not to change HSE06's."]}, "run_times": {"this_property": ["HSE06 single point with band energies (38 atoms, 24 k-points, bands at 7 k-points): 27 s on 32 vCPUs (AMD EPYC).", "r²SCAN single point, 2 runs (38 atoms): 6 s (24 k-points) and 12 s (90 k-points) on 16 vCPUs (AMD EPYC).", "r²SCAN single point with band energies, 3 runs (38 atoms, 24 k-points): from 7 s (bands at 15 k-points) to 18 s (bands at 92 k-points) on 16 vCPUs (AMD EPYC), summing to 36 s.", "r²SCAN+SOC single point with band energies (38 atoms, 24 k-points, with a search for the band edges over many further k-points): 22 s on 16 vCPUs (AMD EPYC).", "Together these used 35 vCPU-minutes.", "Of these, the runs added for a study of the band edges with spin–orbit coupling (methods run: r²SCAN, r²SCAN+SOC) used 20 vCPU-minutes.", "A calculation may also rest on runs that weren't added for it."]}}